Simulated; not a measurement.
{"formula": "NbB", "space_group": "Cmcm", "property": "the elastic constants, and the bulk, shear and Young's moduli, in a hybrid", "method": {"name": "small strains in a hybrid, starting from the crystal as relaxed in B3LYP", "program": "dft", "run_in": "B3LYP", "as_run": ["The DFT code strained the relaxed crystal in B3LYP. Its stresses are corrected for a coarse k-mesh by runs of r²SCAN. r²SCAN has next to no gap there, so that correction is rough. With unscreened exchange a metal's shear constants may be further off."], "in_general": "The crystal is strained slightly along each independent direction, in the hybrid that relaxed it and its own magnetic order. Each cell's atoms are relaxed on a coarse k-mesh, and r²SCAN's change of stress on a fine one corrects for that, except in a magnetic or correlated insulator, or where a strain nearly closes r²SCAN's gap. The moduli are Hill's means at 0 K. The DFT code relaxes the crystal and each strained cell's atoms, and gives the stresses. Our own scripts combine them and fit the constants."}, "caution": "Some of these results are doubtful; see the notes after them.", "values": {"bulk_modulus_in_GPa": 265, "shear_modulus_in_GPa": 195, "Young's_modulus_in_GPa": 470}, "structure": {"cell": {"a": 3.317, "b": 8.785, "c": 3.176}, "sites": [["Nb", "4c", 0, 0.1453, 0.25], ["B", "4c", 0, 0.4422, 0.25]], "relaxed_in": "B3LYP", "starting_structure": "a measured one from the Crystallography Open Database"}, "notes_on_the_results": {"notes": ["The DFT code strained the relaxed crystal in B3LYP. Its stresses are corrected for a coarse k-mesh by runs of r²SCAN. r²SCAN has next to no gap there, so that correction is rough. With unscreened exchange a metal's shear constants may be further off.", "Elastic constants in GPa (atoms relaxed under strains of about 2%, x along a and y in the plane of a and b): C₁₁ = 482, C₁₂ = 137, C₁₃ = 166, C₂₂ = 510, C₂₃ = 131, C₃₃ = 527, C₄₄ = 185, C₅₅ = 235, C₆₆ = 202.", "A polycrystal, by Hill's mean: bulk modulus 265 GPa, shear modulus 195 GPa, Young's modulus 470 GPa, Poisson's ratio 0.20.", "With 768 k-points on the coarse mesh in place of 600, the bulk and shear moduli are 265 and 196 GPa, and single strains' stiffnesses move by up to 3%.", "Held at the hybrid's lattice and not its own, and with its atoms relaxed, r²SCAN gives a bulk modulus of 258 GPa and a shear modulus of 203 GPa."], "on_the_method": {"caveats": ["With 768 k-points on the coarse mesh in place of 600, the bulk and shear moduli are 265 and 196 GPa, and single strains' stiffnesses move by up to 3%."]}}, "run_times": {"this_calculation": ["r²SCAN relaxation in a fixed cell for the elastic constants, 7 runs (4 atoms, 11,132 k-points): from 33 s (4 steps) to 2.1 min (5 steps) on 16 vCPUs, summing to 8.7 min.", "B3LYP relaxation in a fixed cell for the elastic constants, 6 runs (4 atoms, 600 k-points): from 86 s (4 steps) to 5.6 min (5 steps) on 16 vCPUs, summing to 16 min.", "r²SCAN single point for the elastic constants, 12 runs (4 atoms): from 2 s (600 k-points) to 11 s (768 k-points) on 4 vCPUs, summing to 49 s.", "r²SCAN single point for the elastic constants, 6 runs (4 atoms, 11,132 k-points): 8 to 19 s each on 16 vCPUs, summing to 76 s.", "B3LYP single point for the elastic constants, 6 runs (4 atoms, 768 k-points): 39 s to 1.8 min each on 16 vCPUs, summing to 7.1 min.", "Together these used 8.9 vCPU-hours."]}}